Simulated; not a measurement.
{"property": "binding energies and charge levels of a defect pair", "host": "4H-SiC", "formula": "SiC", "space_group": "P6_3mc", "defect": "As on a site of Si next to S on a site of C", "symbol": "As_Si–S_C", "method": "The defects' values and the gaps are calculated by DFT, and not measured. The main ones are the hybrid HSE06's, with r²SCAN's beside them where those were obtained. The program is the DFT code, a plane-wave PAW code, at 420 eV, with one mean-value k-point in each supercell. In every functional the cell is held at r²SCAN's lattice, and the host's sites and the distances between them are r²SCAN's. At each charge r²SCAN relaxed many starts in the small cell (sites, bonds made or broken, spins and random moves), and the best of those in the main cell. HSE06 then relaxed the best few at the charges that might be stable, with further starts where a carrier might settle on one atom. In the main cell the lowest states' energies add r²SCAN's change from that k-point to a 2×2×2 mesh. Charged cells have Kumagai and Oba's correction (Phys. Rev. B 89, 195205), by our own code, with the static permittivity. Band edges are the perfect crystal's in the same functional, a hybrid's from a coarse mesh plus r²SCAN's change to a fine one, and they aren't shifted to the measured gap. As a check of the size, r²SCAN's lowest structures were relaxed again in the large cell. There is no spin–orbit coupling, dispersion term or vibrational energy. Each run's spin is collinear and fixed. Open shells with no net spin were tried only on dangling bonds in a covalent crystal, or where some moments had turned over by themselves. Holes on separate anions were mostly tried only with parallel spins, so their net spin is undecided.", "known_error": "Against 60 measured levels of pairs, most of them in Si and none a deep one in an oxide, this method's HSE06 missed by 0.09 eV on average and by at most 0.42, so close levels or spins may be in the wrong order, and 14 of the 60 came out metastable or at or beyond a band's edge. Against 18 measured binding energies HSE06 missed by 0.21 eV on average and by at most 0.74, nearly always binding too strongly. Other functionals' values weren't checked against measurements. Levels in wide-gap oxides and nitrides are probably less sure, since they move with the share of exact exchange. The large cell moved about 95% of r²SCAN's levels and bindings by 0.09 eV or less, though it tends to move a layered host's further. Searching 61 defects again, with three times the random moves, found a lower state in HSE06 for 5 of them, by 0.2 to 0.5 eV, and at 7 of 183 stable charges.", "definitions": "The two parts are nearest neighbours of their kinds of site, and an interstitial lies beside its partner or on an atom beside it. A binding energy is the separate parts' energy less the pair's, so it's positive where they attract. At a fixed charge the parts share it in the cheapest way that their counted states allow, which may leave a hole (h⁺) or an electron (e⁻) to the crystal. At a given Fermi level each has its own stable charge, and electrons come and go at that level. A neutral defect is the lowest of its neutral state and its charged ones with their carriers given to the crystal, at the band's edge or self-trapped. Each charge has the lowest sites, shape and spin that were found for it, so a level may join states on unlike sites. Levels are thermodynamic. Stable charges, structures and unlabelled values are HSE06's. A level at or just beyond an edge is of a localised state, and may lie inside the real gap, above all where HSE06's is too narrow. Another functional's values are for the same charges, from its own valence band, and may lie outside its own gap. They're left out where no such state was obtained in it, or its lowest isn't counted. A state isn't counted if a carrier has over 30% of its weight spread on the far half of the atoms, so shallow, hydrogen-like levels are missing, and such a donor or acceptor shows as charged across the gap. Nor is one in which the host breaks down at an extreme charge, by joining its anions with more holes than the parts bring or by further atoms leaving their sites, though most that have a milder charge's shape do count, as do most pairs with v_O at +2. Such states weren't searched in full. A state's energy is its cell's less the perfect cell's, with its electrons exchanged at the valence band's top and no reservoir for its atoms. Its nearest atoms are in Å from its middle. An atom's moment is the spin in its share of the cell, which can be a neighbour's dangling bond's. A small v is a vacancy.", "notes_with_values_in_HSE06_unless_they_name_another_method": ["Some of these results are doubtful; see the notes after them."], "band_gap_eV": {"HSE06": 3.14, "r2SCAN": 2.6}, "binding_energies": {"at_fixed_charge": [{"reaction": "As_Si(+1) + S_C(+2) → As_Si–S_C(+3)", "binding_eV": {"HSE06": -1.51, "r2SCAN": -1.48, "r2SCAN_in_the_large_cell": -1.46}}, {"reaction": "As_Si(+1) + S_C(+1) → As_Si–S_C(+2)", "binding_eV": {"HSE06": -0.3, "r2SCAN": -0.32, "r2SCAN_in_the_large_cell": -0.31}}, {"reaction": "As_Si(+1) + S_C(0) → As_Si–S_C(+1)", "binding_eV": {"HSE06": 1.03, "r2SCAN": 0.96, "r2SCAN_in_the_large_cell": 0.95}}], "by_fermi_level_in_HSE06": [{"fermi_level": "the valence band's top", "reaction": "As_Si(+1) + S_C(+2) → As_Si–S_C(+3)", "binding_eV": {"HSE06": -1.51}}, {"fermi_level": "mid-gap", "reaction": "As_Si(+1) + S_C(+2) + 2 e⁻ → As_Si–S_C(+1)", "binding_eV": {"HSE06": -1.17}}, {"fermi_level": "the conduction band's bottom", "reaction": "As_Si(+1) + S_C(0) → As_Si–S_C(+1)", "binding_eV": {"HSE06": 1.03}}], "between_neutral_defects_in_HSE06": {"binding_eV": {"HSE06": 1.03}, "with_their_carriers_in_the_crystal": ["As_Si–S_C(+1)", "As_Si(+1)"]}, "further_apart_in_r2SCAN": {"charge": 3, "about": "Some pairings beyond nearest neighbours, on the nearest pair's kinds of site, each relaxed once at its spin, with no search. A negative energy means that it's bound more strongly.", "pairings": [{"sites_apart_Å": 3.61, "energy_above_the_nearest_pair_eV": {"r2SCAN": -0.73}}, {"sites_apart_Å": 3.62, "energy_above_the_nearest_pair_eV": {"r2SCAN": -0.73}}]}}, "stable_charges_in_HSE06": [3, 2, 1], "charge_transition_levels": [{"transition": "(+3/+2)", "above_valence_band_eV": {"HSE06": 1.36, "r2SCAN": 0.92, "r2SCAN_in_the_large_cell": 0.93}, "below_conduction_band_in_HSE06_eV": 1.78}, {"transition": "(+2/+1)", "above_valence_band_eV": {"HSE06": 1.44, "r2SCAN": 1.07, "r2SCAN_in_the_large_cell": 1.08}, "below_conduction_band_in_HSE06_eV": 1.7}], "parts_alone": {"As_Si": {"stable_charges_in_HSE06": [1], "charge_transition_levels": []}, "S_C": {"stable_charges_in_HSE06": [2, 1, 0], "charge_transition_levels": [{"transition": "(+2/+1)", "above_valence_band_eV": {"HSE06": 2.57, "r2SCAN": 2.08, "r2SCAN_in_the_large_cell": 2.08}, "below_conduction_band_in_HSE06_eV": 0.57}, {"transition": "(+1/0)", "above_valence_band_eV": {"HSE06": 2.77, "r2SCAN": 2.35, "r2SCAN_in_the_large_cell": 2.34}, "below_conduction_band_in_HSE06_eV": 0.37}]}}, "states": [{"method": "HSE06, with r²SCAN's change to the finer mesh in its energy", "charge": 3, "stable_for_fermi_levels_eV": [0.0, 1.36], "net_spin_μB": 0, "structure": "One S lies on a 4-fold site of C, with 3 Si at 2.19 to 2.22 Å and 1 As at 2.22 Å. One As lies on a 4-fold site of Si, with 3 C at 1.88 to 1.89 Å and 1 S at 2.22 Å. Those two atoms are 2.22 Å apart.", "energy_eV": {"HSE06": -4871.5}, "of_which_Kumagai_Oba_correction_eV": 1.901, "nearest_atoms": ["S -0.90 -0.52 -0.39", "As 0.90 0.52 0.39", "C 2.29 -0.51 -0.35", "C 0.70 2.24 -0.35", "C 0.71 0.41 2.26", "Si -2.65 0.54 0.41", "Si -0.86 -2.57 0.41", "Si -0.85 -0.49 -2.61"], "next_state_found": {"method": "HSE06, with r²SCAN's change to the finer mesh in its energy", "higher_by_eV": {"HSE06": 0.08}, "net_spin_μB": 0, "structure": "One As lies 0.31 Å from a 4-fold site of Si, with 3 C at 1.88 Å and 1 S at 2.23 Å. One S lies on a 4-fold site of C, with 3 Si at 2.19 to 2.20 Å and 1 As at 2.23 Å. Those two atoms are 2.23 Å apart."}}, {"method": "HSE06, with r²SCAN's change to the finer mesh in its energy", "charge": 2, "stable_for_fermi_levels_eV": [1.36, 1.44], "net_spin_μB": 1, "structure": "One As lies 0.58 Å from a 4-fold site of Si, with 3 C at 1.89 Å and 1 S at 2.48 Å. One S lies on a 4-fold site of C, with 3 Si at 2.16 Å and 1 As at 2.48 Å. Those two atoms are 2.48 Å apart. Its largest moments, in μB, are 0.39 on As.", "energy_eV": {"HSE06": -4870.139}, "of_which_Kumagai_Oba_correction_eV": 0.94, "nearest_atoms": ["As 0.00 0.00 -1.24", "S 0.00 0.00 1.24", "C 1.63 -0.94 -1.34", "C 0.00 1.88 -1.34", "C -1.63 -0.94 -1.34", "Si 1.76 -1.01 1.97", "Si 0.00 2.03 1.96", "Si -1.76 -1.02 1.96"]}, {"method": "HSE06, with r²SCAN's change to the finer mesh in its energy", "charge": 1, "stable_for_fermi_levels_eV": [1.44, 3.14], "net_spin_μB": 0, "structure": "One As lies 0.81 Å from a 4-fold site of Si, with 3 C at 1.91 Å, 3 Si at 2.51 to 2.52 Å and 1 S at 2.67 Å. One S lies on a 4-fold site of C, with 3 Si at 2.14 to 2.15 Å and 1 As at 2.67 Å. Those two atoms are 2.67 Å apart.", "energy_eV": {"HSE06": -4868.698}, "of_which_Kumagai_Oba_correction_eV": 0.307, "nearest_atoms": ["As 0.00 0.00 -1.34", "S 0.00 0.00 1.34", "C 1.65 -0.95 -1.19", "C 0.00 1.91 -1.19", "C -1.65 -0.95 -1.19", "Si 1.74 -1.00 2.09", "Si 0.00 2.01 2.09", "Si -1.74 -1.00 2.09", "Si -1.54 -0.89 -3.11", "Si 1.54 -0.89 -3.11", "Si 0.00 1.78 -3.11"], "next_state_found": {"method": "HSE06, with r²SCAN's change to the finer mesh in its energy", "higher_by_eV": {"HSE06": 0.03}, "net_spin_μB": 0, "structure": "One As lies 0.84 Å from a 4-fold site of Si, with 3 C at 1.91 to 1.92 Å and 2 Si at 2.47 Å. One S lies on a 4-fold site of C, with 3 Si at 2.14 to 2.16 Å and 1 As at 2.69 Å. Those two atoms are 2.69 Å apart."}}, {"method": "HSE06, with r²SCAN's change to the finer mesh in its energy", "charge": -1, "stable_for_fermi_levels_eV": null, "net_spin_μB": 0, "structure": "One As lies 0.77 Å from a 4-fold site of Si, with 3 C at 1.91 Å, 3 Si at 2.53 to 2.54 Å and 1 S at 2.68 Å. One S lies on a 4-fold site of C, with 3 Si at 2.12 to 2.42 Å and 1 As at 2.68 Å. Those two atoms are 2.68 Å apart. Of the host's other atoms, these have drawn together: Si–Si from 3.08 to 2.54 Å, Si–Si from 3.08 to 2.55 Å and Si–Si from 3.08 to 2.57 Å.", "energy_eV": {"HSE06": -4862.377}, "of_which_Kumagai_Oba_correction_eV": -0.007}], "search": {"charges_tried": [-3, -2, -1, 0, 1, 2, 3, 4, 5], "r2SCAN_relaxations_in_the_small_cell": 399, "r2SCAN_relaxations_in_the_main_cell": 34, "HSE06_relaxations": 14}, "host_crystal": {"lattice": "relaxed in r²SCAN", "primitive_cell_Å": ["3.0775 0.0000 0.0000", "-1.5388 2.6652 0.0000", "0.0000 0.0000 10.0765"], "atoms_Å": ["Si 0.0000 0.0000 10.0762", "Si 0.0000 0.0000 5.0380", "Si 0.0000 1.7768 2.5194", "Si 1.5388 0.8884 7.5577", "C 0.0000 0.0000 1.8885", "C 0.0000 0.0000 6.9268", "C 0.0000 1.7768 4.4143", "C 1.5388 0.8884 9.4526"], "static_permittivity_in_r2SCAN_xx_yy_zz": [9.7, 9.7, 10.4], "supercells": {"small": {"atoms": 96, "nearest_image_Å": 10.7}, "main": {"atoms": 160, "nearest_image_Å": 12.3, "matrix": [[0, 4, 0], [2, -1, -1], [-5, -2, 0]], "k_point": [0.188, 0.145, 0.25]}, "large": {"atoms": 320, "nearest_image_Å": 15.9}}}, "notes_on_the_results": {"notes_with_values_in_HSE06_unless_they_name_another_method": ["As_Si–S_C(0) has a state whose carrier is too diffuse for this cell (37% of it is on the far half of the atoms), which isn't counted. As the cell gives it, it would be stable by up to 0.10 eV, so a level near that band may be missing."]}, "run_times": ["search of many r²SCAN relaxations, four at a time, in the small cell, 13 runs (96 atoms): 394 to 1,055 s each on 16 vCPUs (AMD EPYC).", "r²SCAN relaxation, in the main cell, 37 runs: 28 to 139 s each on 8 vCPUs (AMD EPYC, Intel Xeon).", "HSE06 band edges, in the primitive cell (8 atoms): 8 s on 32 vCPUs (AMD EPYC).", "r²SCAN band edges, in the primitive cell, 2 runs (8 atoms): 6 to 10 s each on 32 vCPUs (AMD EPYC).", "HSE06 relaxation, in the main cell, 15 runs: 5 to 11 s each on one H100.", "r²SCAN single point, in the main cell on 2×2×2 k-points, 24 runs: 22 to 187 s each on 16 vCPUs (AMD EPYC, Intel Xeon).", "r²SCAN single point, in the main cell, 9 runs: 21 to 67 s each on 8 vCPUs (AMD EPYC).", "r²SCAN relaxation, in the large cell: 31 s on 32 vCPUs (AMD EPYC).", "r²SCAN relaxation, in the large cell, 5 runs: 5 to 9 s each on one H100."]}